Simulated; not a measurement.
{"formula": "SrCu2GeS4", "space_group": "P3_221", "property": "point defect", "of": {"defect": "Sr vacancy"}, "method": {"name": "HSE06 supercell at one k-point, with the atoms held where r²SCAN left them after a search in PBEsol, and corrected for its size", "program": "VASP 6.6.1, with our DFT code for the band gap and the permittivities, and pydefect 0.10.1 for the correction", "known_error": "This sort of defect wasn't checked systematically, but donors' levels deeper than 0.1 eV were 0.3 eV from measured ones on average, and anion vacancies' 0.5 eV."}, "notes": ["Charges from +2 to −2 were calculated, in a supercell of 72 atoms whose images lie 10.6 Å apart. There, at one mean-value k-point, away from Γ, VASP relaxed 45 defect structures with PBEsol, and then, with r²SCAN, the best at each charge that the defect held. A relaxation stops, often at its first step in the second functional, once it is predicted to gain under 4 meV more in the first or 8 meV in the second, and that gain is counted. One that runs out of steps may have up to 50 meV left. The size correction (after Kumagai and Oba) uses a static permittivity of 10.7 to 11.0 by axis.", "At a charge of 0 or above, the vacancy's holes can bond the anions around it in many ways. So further starting structures brought those anions together, or moved one towards the empty site. The most promising new structures, if any, were also relaxed in r²SCAN, and count where it finds them clearly lower. A still lower one isn't ruled out.", "The remaining notes are on the crystal's structure and ground state.", "r²SCAN puts Cu's and Ag's filled d levels too high, so such a compound's gap is typically 0.6 to 1.1 eV too narrow, and can close."], "caution": "Some of these results are doubtful; see the notes after them.", "values": {"host_band_gap_eV": 2.39, "stable_charges": [0, -1, -2], "further_charges_may_be_stable": true, "transition_levels": [{"charges": "0/-1", "above_valence_band_eV": null, "below_conduction_band_eV": null}, {"charges": "-1/-2", "above_valence_band_eV": null, "below_conduction_band_eV": null}]}, "structure": {"cell": {"a": 6.138, "c": 15.208}, "sites": [["Sr", "3a", 0.4454, 0, "2/3"], ["Cu", "6c", 0.0752, 0.4237, 0.5782], ["Ge", "3b", 0.2854, 0, "1/6"], ["S", "6c", 0.0371, 0.5277, 0.948], ["S", "6c", 0.1022, 0.7674, 0.5022]], "relaxed_in": "r²SCAN", "starting_structure": "a measured one from the Crystallography Open Database"}, "ground_state": {"method": "r²SCAN", "program": "our DFT code", "energy_above_hull_meV_per_atom": 0, "magnetic_order": "none"}, "notes_on_the_results": {"notes": ["VASP then ran HSE06 on three of the defect's structures and on the perfect cell, with the atoms held. Those are the states that were stable in r²SCAN or might become so, and the hybrid hasn't tested any other charge. The valence-band top is the perfect cell's highest level, moved by r²SCAN's step from its k-point to the true top, and the gap of 2.4 eV is HSE06's by our DFT code.", "A carrier that is widely spread in r²SCAN isn't shown to be localised in the hybrid. In so small a cell its exchange with itself and the size correction then make its level too deep, so that isn't settled. In our tests such acceptors came out 0.15 to 0.35 eV deeper than measured.", "As the Fermi level rises through the gap, the defect's charge goes from 0 to −1, then −2. (0/−1) isn't settled: at a charge of 0, a further hole may well be held like the one before it, but this method can't show by how much. (−1/−2) isn't settled, and came out 0.40 eV above the valence-band top and 1.99 eV below the conduction-band bottom. It isn't known whether the defect can turn positive.", "Counting from the valence-band top, the study from r²SCAN's energies, in the same gap, has (0/−1) not settled; (−1/−2) not settled. Not all of that study's levels are settled.", "At a charge of −2, its 8 nearest S (at first 3.11 to 3.20 Å away) move about 0.05 Å outwards, and its 6 nearest Cu (at first 3.38 to 3.76 Å away) move about 0.1 Å inwards. At a charge of −1, with one unpaired electron and 43% of the atoms' spin on four Cu and one S, its 8 nearest S (at first 3.11 to 3.20 Å away) move about 0.05 Å outwards, and its 6 nearest Cu (at first 3.38 to 3.76 Å away) move about 0.1 Å inwards.", "At a charge of −1 the structure wasn't relaxed in the hybrid, and may spread the hole too far in so polar a crystal, so its level may be deeper.", "These further numbers aren't settled. By HSE06's own states, at 0, −1 and −2, (0/−1) lies 0.02 eV inside the valence band. The energy of a hole in a wide orbital depends on the cell. At its one k-point, the perfect crystal's highest filled level lies 0.16 eV below the valence-band top, and the hole gains up to 0.09 eV by exchange with itself.", "The remaining notes are on the crystal's structure and ground state.", "The crystal's relaxation began in space group P3_2 with 24 atoms in the primitive cell, and ended within 0.03 Å of the higher symmetry of space group P3_221.", "An estimate puts this formula's other structure higher. It rests on a stored DFT result in ABINIT's r²SCAN, shifted by a fit to the scale of our DFT code's r²SCAN. Only the shift depends on a structure that a learned potential relaxed."]}, "run_times": {"this_property": ["Our DFT code, r²SCAN single point, 2 runs (24 atoms): 23 s (72 k-points) and 28 s (32 k-points) on 4 vCPUs.", "Our DFT code, HSE06 single point with band energies (24 atoms, 32 k-points, bands at 4 k-points): 4.4 min on 16 vCPUs (AMD EPYC).", "Our DFT code, r²SCAN single point with band energies (24 atoms, 50 k-points, bands at 4 k-points): 16 s on 16 vCPUs (AMD EPYC).", "Our DFT code, r²SCAN DFPT Γ-point phonons, permittivity and Born charges with their ground state (24 atoms, 36 k-points, further k-points of its own for the field's response): 4.0 min on 16 vCPUs (Intel Xeon).", "pydefect, finite-size charge corrections, 27 runs: 2 to 4 s each on 4 vCPUs, summing to 77 s.", "Its runs, timed or not, include those on the perfect crystal, and the semilocal search for the defect's structures."]}}